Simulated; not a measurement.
{"title": "Diffusion of Cu through hexagonal VN, by N vacancies", "series": ["Cu in conducting nitrides, on a non-metal's site", "Guests in hexagonal VN, on the N site"], "method": "Plane-wave PAW DFT in our DFT code, in a neutral periodic cell of the ideal crystal, of fixed size, at 0 K, with no zero-point energy or spin–orbit coupling. The learned potential PET-OMat-S 1.0 proposed starting structures, and gives none of the values. r²SCAN relaxed them with quicker settings: a 2×2×2 k-mesh, a smearing of 0.2 eV, coarser grids, larger cores for a host's late metals, and plane waves that fade out around 390 eV. r²SCAN's energies are single points at those structures, on a 6×6×6 mesh (interpolated from a coarser one) with that cutoff at 510 eV and a search for lower electronic and magnetic states, and are extrapolated from a smearing of 0.1 eV to none. PBEsol, RPBE and optB86b-vdW gave single points on the coarse mesh, with spin only where r²SCAN has moments and with those structures stretched to each one's own lattice, and take r²SCAN's correction for the mesh. HSE06 did likewise at r²SCAN's lattice, for r²SCAN's lowest form and highest saddle alone, though a hybrid on so coarse a mesh is unreliable in a conductor.", "search": "The potential found 11 forms and tried 64 paths between them. r²SCAN then made 19 relaxations, screened the saddles that could matter by single points, and made 15 climbing-image elastic bands, from bent starts. No saddle's vibrations were calculated. The search allows one vacancy, within 4.8 Å of the guest, and at most one host atom on a wrong site, so it leaves out clusters of vacancies. This is diffusion through the perfect lattice, while in a real film grain boundaries are often much faster.", "definitions": "The migration barrier is the highest saddle of the lowest path found on which the guest can travel without end, over the defect's lowest form. The pair has to travel as a whole, so the vacancy must also get round the guest, or leave it and come back. A binding energy is positive where the two attract. The activation energies are the highest saddle over the lone guest on its site, with and without the cost of making the vacancy, and hold at low temperature while few guests are paired. But where a vacancy costs less than the binding energy, most guests on these sites are paired in equilibrium, so the one with equilibrium vacancies counts from the pair, and equals the migration barrier. Clusters aren't allowed for. A guest that prefers another sort of site has to pay that difference too. A removed host atom goes to a reservoir at either of two limits. Each is where the host meets that pure element (body-centred cubic V; N₂ gas) or, if that comes first, where the other element's vacancies cost nothing. Each method has its own limits, which are named as in r²SCAN. These are outer bounds, which ignore antisites, the host's other compounds and any that the guest would form. A relaxation volume is by how much the defect would swell the crystal at a fixed shape (which the bulk modulus also assumes), and directions are on the conventional cell's three axes.", "known_errors": "Against measurements, the main method's activation energies with equilibrium vacancies, taken at a pure element's chemical potential or midway between the two and not at these records' narrower limits, were 51% off on average (2.25 eV, and at worst 101% too high, for Mo in MoSi₂) for 10 cases in TiC, ZrC, NbC, NiAl, MoSi₂, TiSi₂, CoSi₂ and TiN, and 9 were too high. That misses our mark for the values. The other functionals erred alike. The cell's size and the search's limits explain a part. The rest, which wasn't tested, is probably that real samples are off stoichiometry, and diffuse by clusters of defects or along boundaries. So diffusion in a real film may be many decades faster. The barrier wasn't checked apart from the other terms. In tests, a final mesh 1.6 times as dense moved 9 barriers by 0.01 eV on average (0.4% of their size, and 0.03 eV at most), and 21 vacancies' formation energies by 0.03 eV on average (1.4% of their size, and 0.13 eV at most). Cells of twice the size moved 14 barriers by 0.09 eV on average (3.0% of their size, and 0.39 eV at most), and 12 vacancies' formation energies by 0.07 eV on average (2.3% of their size, and 0.29 eV at most). VASP in our DFT code's place moved 7 barriers by 0.01 eV on average (0.3% of their size, and 0.02 eV at most), and 4 vacancies' formation energies by 0.01 eV on average (0.3% of their size, and 0.02 eV at most). The search can miss a lower path or form. Of 53 routes that a test searched again, twice as hard and with other potentials, 4 ended with a saddle or a resting form over 0.1 eV lower, and 2 with one that much higher, by up to 23% of the barrier. Binding energies are less sure in proportion. The denser mesh moved 7 of them by 0.03 eV on average (9% of their size, and 0.06 eV at most), and the larger cells moved 10 by 0.04 eV (10%, and 0.14 eV at most).", "doubts": ["Some of these results are doubtful; see the notes after them."], "host": {"name": "hexagonal VN", "structure": "WC type", "space_group": "P-6m2 (187)", "r²SCAN lattice constants, Å": [2.728, 2.728, 2.633], "r²SCAN bulk modulus, GPa": 359, "supercell": "128 sites, at least 10.53 Å from their images", "formation energy, eV per atom": {"r²SCAN": -1.35, "PBEsol": -1.38, "RPBE": -0.97, "optB86b-vdW": -1.37}, "r²SCAN mean Bader charges, e": {"V": 1.49, "N": -1.49}, "r²SCAN chemical potentials, in eV from the pure elements'": {"V-rich": {"V": 0.0, "N": -2.71}, "N-rich": {"V": -2.71, "N": 0.0}}}, "values": {"migration barrier, eV": {"r²SCAN": 2.94, "PBEsol": 2.65, "RPBE": 2.51, "optB86b-vdW": 2.63, "HSE06": 2.76}, "vacancy's formation energy, eV": {"against pure N": {"r²SCAN": 3.87, "PBEsol": 3.91, "RPBE": 2.97, "optB86b-vdW": 3.9}, "V-rich": {"r²SCAN": 1.16, "PBEsol": 1.15, "RPBE": 1.02, "optB86b-vdW": 1.16}, "N-rich": {"r²SCAN": 3.87, "PBEsol": 3.91, "RPBE": 2.97, "optB86b-vdW": 3.9}}, "activation energy with equilibrium vacancies, eV": {"V-rich": {"r²SCAN": 3.6, "PBEsol": 3.34, "RPBE": 3.08, "optB86b-vdW": 3.34}, "N-rich": {"r²SCAN": 6.31, "PBEsol": 6.09, "RPBE": 5.02, "optB86b-vdW": 6.07}}, "binding energy of the lowest pair, eV": {"r²SCAN": 0.5, "PBEsol": 0.47, "RPBE": 0.46, "optB86b-vdW": 0.45}, "activation energy at a fixed concentration of vacancies, eV": {"r²SCAN": 2.44, "PBEsol": 2.18, "RPBE": 2.05, "optB86b-vdW": 2.18}, "r²SCAN binding energy of a pair 4.72 Å apart, partly with the quicker settings, eV": 0.08, "the path's highest hop that moves the guest": {"in which": "the guest moves 1.84 Å", "its top over the lowest pair, eV": {"r²SCAN": 0.1, "PBEsol": 0.12, "RPBE": 0.1, "optB86b-vdW": 0.12}}, "directions": "That barrier is for travel within the (0 0 1) plane or any equivalent. A vacancy that goes further than 4.8 Å from the guest wasn't tried, and might open more directions at that barrier.", "migration barrier in all three dimensions (an upper bound), eV": {"r²SCAN": 4.28, "PBEsol": 4.33, "RPBE": 3.82, "optB86b-vdW": 4.18}, "agreement": "r²SCAN, PBEsol, RPBE and optB86b-vdW put the migration barrier from 2.51 to 2.94 eV, a spread of 15% of r²SCAN's value."}, "rates": {"about": "Each is log₁₀ of a rate in s⁻¹, as ν exp(−E/kT) with that functional's energy. ν is 12 THz, the frequency in a sine-shaped well of the limiting hop's r²SCAN height, length and mass. That leaves out the entropy and the number of equivalent hops, which can add two or more decades, and an error of 0.1 eV is 0.75 decades at 400 °C.", "one pair's passages over the highest saddle": {"100 °C": {"r²SCAN": -26.6, "PBEsol": -22.7, "RPBE": -20.9, "optB86b-vdW": -22.4}, "400 °C": {"r²SCAN": -8.9, "PBEsol": -6.8, "RPBE": -5.7, "optB86b-vdW": -6.6}, "800 °C": {"r²SCAN": -0.7, "PBEsol": 0.6, "RPBE": 1.3, "optB86b-vdW": 0.7}}}, "the lowest form, in r²SCAN": {"form": "The guest is on a site of N, 0.48 Å from its centre. Empty site: N (2.3 Å from the guest).", "guest's nearest atoms' distances, Å": {"V": [2.12, 2.12, 2.16, 2.16, 2.46, 2.46], "N": [2.4, 2.69, 2.69, 2.74]}, "guest's Bader charge, e": -0.85, "guest's Bader volume, Å³": 12.8, "guest's moment, μB": 0.0, "relaxation volume, Å³": 10.3, "atoms around the guest (x y z from it, Å)": "V 1.03 1.15 -1.45; V 1.03 1.15 1.45; V -0.51 -1.57 1.40; V -0.51 -1.57 -1.40; N 0.88 -2.23 0.00; V -1.81 0.98 1.34; V -1.81 0.98 -1.34; N -0.45 0.19 -2.64; N -0.45 0.19 2.64; N 0.97 2.56 0.00; N -1.82 -2.23 0.00; V 2.25 -1.40 -1.33; V 2.25 -1.40 1.33; N -1.78 2.53 0.00; N -3.15 0.18 0.00; N 2.30 0.19 -2.62; N 2.30 0.19 2.62"}, "the highest saddle, in r²SCAN": {"on a hop in which": "an atom of N moves 2.7 Å", "that atom's nearest atoms' distances, Å": {"V": [1.85, 1.85, 2.2, 2.2, 2.2, 2.2], "N": [2.12]}, "guest's nearest atoms' distances, Å": {"V": [2.16, 2.16, 2.23, 2.23, 2.24, 2.24], "N": [2.66, 2.66, 2.69, 2.75, 2.76]}, "guest's Bader charge, e": -0.68, "guest's Bader volume, Å³": 12.0, "guest's moment, μB": 0.07, "relaxation volume, Å³": 12.9, "atoms around the guest (x y z from it, Å)": "V 1.36 0.79 1.48; V 1.36 0.79 -1.48; V -0.11 -1.74 1.39; V -0.11 -1.74 -1.39; V -1.57 0.78 -1.39; V -1.57 0.78 1.39; N -0.13 -0.07 -2.65; N -0.13 -0.07 2.65; N 2.33 1.35 0.00; N 1.25 -2.45 0.00; N -1.50 2.31 0.00; N -1.47 -2.45 0.00; N -2.85 -0.04 0.00; V 2.59 -1.69 1.33; V 2.59 -1.69 -1.33; V -0.17 3.09 -1.33; V -0.17 3.09 1.33"}, "path": {"about": "Energies here are r²SCAN's with the quicker settings, over form A, which is the lowest with the final ones. These hops can be repeated without end, and each round advances the guest by 2.36 Å along [2 1 0] on average.", "forms": {"A": {"energy, eV": 0.0, "form": "The guest is on a site of N, 0.48 Å from its centre. Empty site: N (2.3 Å from the guest)."}, "B": {"energy, eV": 2.11, "form": "The guest is on a site of N, 0.11 Å from its centre. Empty or shared sites: N (2.8 Å from the guest), N (2.8 Å from the guest). An atom of N lies off the sites, 1.84 Å from the guest."}}, "hops": [{"from": "A", "to": "B", "in which": "an atom of N moves 1.56 Å", "top, eV": 2.34}, {"from": "B", "to": "A", "in which": "an atom of N moves 1.56 Å", "top, eV": 2.34}, {"from": "A", "to": "A", "in which": "an atom of N moves 2.7 Å", "top, eV": 2.94}, {"from": "A", "to": "A", "in which": "the guest moves 1.84 Å", "top, eV": 0.04}]}, "notes_on_the_results": {"doubts": ["A host atom's hop limits the path, and atoms can take wrong sites well under its top. Cycles with two host atoms on wrong sites weren't tried, so the barrier is an upper bound."]}, "run_times": ["r²SCAN relaxation of the perfect supercell, in our DFT code (128 atoms): 50 s on 16 vCPUs (AMD EPYC).", "r²SCAN single points at the full cutoff, on the fine mesh with a search for lower electronic states, and on the coarse mesh, in our DFT code, 7 runs (127 to 128 atoms): 336 to 2,420 s each on 32 vCPUs (AMD EPYC, Intel Xeon).", "single points in PBEsol, RPBE, optB86b-vdW, in our DFT code, 4 runs (127 to 128 atoms): 97 to 6,723 s each on 8 vCPUs (AMD EPYC).", "relaxations of a reference crystal or molecule in each functional, in our DFT code, 8 runs (1 to 2 atoms): 6 to 26 s each on 8 vCPUs (AMD EPYC).", "a search for forms and paths with the learned potential PET-OMat-S 1.0, which only proposes structures (127 atoms): 697 s on 8 vCPUs (AMD EPYC).", "a stretch of the search for the lowest path, which is many r²SCAN relaxations and elastic bands, in our DFT code, 4 runs (127 atoms): 1,896 to 3,297 s each on 16 vCPUs (AMD EPYC, Intel Xeon).", "single points in HSE06, in our DFT code (127 atoms): 296 s on one H200.", "a search for single sites' forms with the learned potential PET-OMat-S 1.0, which only proposes structures, 2 runs (127 to 128 atoms): 110 to 530 s each on 4 vCPUs (AMD EPYC).", "r²SCAN relaxations of one site, in our DFT code, 2 runs (127 to 128 atoms): 49 to 84 s each on 8 vCPUs (AMD EPYC)."]}